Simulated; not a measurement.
{"material": "Two layers of HfSe₂, antiparallel, under a vertical pressure of 4 GPa", "series": ["Two layers of HfSe₂, antiparallel: the vertical pressure changes"], "method": "Plane-wave PAW DFT in VASP, with static nuclei and a dipole correction, for a free-standing stack. It's relaxed in r²SCAN+rVV10 at 380 eV and 12×12 k-points, and again in each of rev-vdW-DF2, optB86b-vdW and LDA, on that method's own lattice. The lattice is the lone layer's. HSE06-D3(BJ) gives single points on the r²SCAN+rVV10 structures, at 350 eV and 9×9 k-points. Levels are generalised Kohn–Sham ones, on the mesh and the lines of symmetry, or for HSE06 on its mesh and at the main method's edges and valleys. Spin–orbit coupling is left out unless it's named, and starts with spin were tried in r²SCAN+rVV10. Each layer's type of structure is assumed, and it may never have been made in that form. The whole upper layer is shifted along the cell's long diagonal, and at each shift only its mean place in the plane is held. Each stacking keeps its symmetry, which in the hollows is threefold. Barriers and stresses are read from a Fourier series through those energies and slopes. The pressure is a constant force on the outermost atoms, whose work the energies include. Real bilayers switch by moving their walls, so the barrier gives no coercive field. The FFT grids are set by hand, so that compared runs share them, and VASP warns wherever one is under its accurate size.", "definitions": "In the eclipsed stacking the facing anions lie over each other, and the hollow ones are a third and two thirds of the cell's long diagonal from it. A stacking's letters are its planes' sites from the bottom, with capitals for the anions and a space between layers. Two layers are parallel if the sites run the same way from the first plane of each to its second. The binding energy is against the layers alone on the same lattice, per area of one interface, and a spacing is between the facing planes of atoms. The potential's step is the electrostatic potential in the vacuum above less that below, and so is positive where the dipole points up. An electron's vacuum level is that much higher below than above. The polarisation is the dipole per area, which is ε₀ times the step. The moved electrons are those that cross the middle of a gap as the layers are put together.", "known_errors": ["Against measurements, r²SCAN+rVV10's mean absolute error, as a share of their mean, is 16% for the steps of BN's and four dichalcogenides' parallel stacks of 2 to 6 layers (chiefly Wang et al., arXiv:2108.07659, and Cao et al., arXiv:2407.20303; 14 values, mostly too low; 18% in changes between like cases, with 13 of 16 the right way; mark met); 2.8% for a BN bilayer's steps up to 1.7 GPa (arXiv:2609.30491; 5 values, mostly too high; 13% in changes between like cases, with 10 of 10 the right way; mark met); 6% for the splittings at K between the layers of WSe₂ (2 values; 36% in changes between like cases, with 1 of 1 the right way; mark met); 7% for bilayers' shear modes (10 values, mostly too low; 29% in changes between like cases, with 4 of 4 the right way; mark met); 6% for their breathing modes (7 values, mostly too low; 48% in changes between like cases, with 5 of 5 the right way; mark met); 51% for a shear wall's width in WS₂ (Weston et al., arXiv:1911.12664, who don't define it; 1 value, too high; mark missed); 0.3% for hexagonal layers' lattice constants, against their bulk crystals' (11 values, mostly too high; 2.2% in changes between like cases, with 53 of 53 the right way; mark met); 1.6% for the distances between layers' middles, against their bulk crystals' (13 values, mostly too high; 3.4% in changes between like cases, with 67 of 67 the right way; mark met). The marks are our own, and were set beforehand.", "Barriers and binding energies weren't checked against measurements. In an early sample of these bilayers, the bridge's energy differs from the RPA's by 6% (40 cases, and 30% at worst) in r²SCAN+rVV10, and by 77% (40 cases, mostly above, and 124% at worst) in HSE06-D3(BJ). Neither the RPA nor HSE06-D3(BJ) has its own spacings, on which that energy depends steeply.", "The LDA has no long-range dispersion. Its binding energies in an early sample of bilayers differ from r²SCAN+rVV10's by 34% (144 cases, mostly below, and 50% at worst).", "In an early sample, Quantum ESPRESSO differs from VASP by 7% (47 cases, mostly below, and at worst −9.9 against +1.9 mV) in the step, and 11% (56 cases, mostly below, and 18% at worst) in the bridge's energy. Each such percentage is the sum of the differences' sizes over the sum of the values'. A later case can differ by more than the sample's worst.", "A Janus layer's own step differs between the codes through Quantum ESPRESSO's potentials, which were made for PBE. In one MoSSe layer its step is 11% under VASP's with PseudoDojo's and 5% over with SG15's, while harder potentials move VASP's by under 2%.", "Band edges and gaps weren't checked against measurements. These methods' gaps, HSE06's included, are usually under a free layer's quasiparticle gap."], "layers_from_the_bottom": [{"layer": "HfSe₂", "structure": "octahedral (T)", "r²SCAN+rVV10": {"own_lattice_constant_A": 3.748, "strain_percent": 0.0, "size_of_its_own_step_V": 0.0}}], "symmetry": "The two hollow stackings are each other's mirror images, with the same energy and opposite dipoles. So only the first is listed, and the bridge and the eclipsed stacking have no vertical dipole.", "lattice_constant_A": {"r²SCAN+rVV10": 3.748, "rev-vdW-DF2": 3.734, "optB86b-vdW": 3.728, "LDA": 3.674}, "stackings": {"first hollow": {"sites": "AbC AcB", "spacing_A": {"r²SCAN+rVV10": 2.815, "rev-vdW-DF2": 2.748, "optB86b-vdW": 2.75, "LDA": 2.661}, "potential's_step_mV": {"r²SCAN+rVV10": 83.4, "rev-vdW-DF2": 103.9, "optB86b-vdW": 105.0, "LDA": 134.8, "HSE06-D3(BJ)": 74.2}, "upward_force_left_on_the_upper_layer_eV_per_A_per_cell": {"HSE06-D3(BJ)": -0.19}, "electrons_moved_up_1e12_per_cm2": {"r²SCAN+rVV10": [-2.02]}, "rise_of_the_mean_potential_at_the_atoms_between_the_layers_mV": {"r²SCAN+rVV10": 65.8, "rev-vdW-DF2": 83.1, "rev-vdW-DF2 with spin–orbit coupling": 82.4, "optB86b-vdW": 83.9, "LDA": 105.0, "HSE06": 57.4}, "shear_mode_of_rigid_layers_per_cm": {"r²SCAN+rVV10": 19.3, "rev-vdW-DF2": 19.6, "optB86b-vdW": 19.5, "LDA": 19.6}, "breathing_mode_of_rigid_layers_per_cm": {"r²SCAN+rVV10": 44.7, "rev-vdW-DF2": 45.5, "optB86b-vdW": 45.3, "LDA": 47.7}, "gap_eV": {"r²SCAN+rVV10": 0.879, "rev-vdW-DF2": 0.423, "optB86b-vdW": 0.416, "LDA": 0.188, "HSE06": 1.218}, "valence_and_conduction_edges_against_the_vacuum_above_eV": {"r²SCAN+rVV10": [-5.834, -4.955], "rev-vdW-DF2": [-5.582, -5.159], "optB86b-vdW": [-5.534, -5.118], "LDA": [-5.451, -5.263], "HSE06": [-6.026, -4.808]}, "their_places": {"r²SCAN+rVV10": ["Γ, with 68% and 32% on the layers from the bottom", "M, with 19% and 81% on the layers from the bottom"], "rev-vdW-DF2 with spin–orbit coupling": ["Γ, with 69% and 31% on the layers from the bottom", "M, with 18% and 82% on the layers from the bottom"], "HSE06": ["Γ, with 66% and 34% on the layers from the bottom", "M, with 28% and 72% on the layers from the bottom"]}}, "bridge": {"sites": "midway between the hollows", "energy_over_the_first_hollow_meV_per_cell": {"r²SCAN+rVV10": 36.99, "LDA": 35.18, "HSE06-D3(BJ)": 46.04}, "spacing_A": {"r²SCAN+rVV10": 2.89, "LDA": 2.738}, "upward_force_left_on_the_upper_layer_eV_per_A_per_cell": {"HSE06-D3(BJ)": -0.179}}, "eclipsed": {"sites": "AbC CbA", "energy_over_the_first_hollow_meV_per_cell": {"r²SCAN+rVV10": 214.42, "rev-vdW-DF2": 211.54, "optB86b-vdW": 210.94, "LDA": 196.93, "HSE06-D3(BJ)": 261.79}, "spacing_A": {"r²SCAN+rVV10": 3.289, "rev-vdW-DF2": 3.223, "optB86b-vdW": 3.224, "LDA": 3.131}, "upward_force_left_on_the_upper_layer_eV_per_A_per_cell": {"HSE06-D3(BJ)": -0.16}}}, "sliding_between_the_hollows": {"change_in_the_step_from_the_first_to_the_second_mV": {"r²SCAN+rVV10": -166.9, "rev-vdW-DF2": -207.7, "optB86b-vdW": -210.0, "LDA": -269.5, "HSE06-D3(BJ)": -148.5}, "half_the_change_in_polarisation_pC_per_m": {"r²SCAN+rVV10": 0.739, "rev-vdW-DF2": 0.92, "optB86b-vdW": 0.93, "LDA": 1.193, "HSE06-D3(BJ)": 0.657}, "methods_agree_on_that_change's_sign": "yes", "barrier_from_the_lower_hollow_meV_per_cell": {"r²SCAN+rVV10": 36.99, "LDA": 35.18}, "barrier_from_the_lower_hollow_meV_per_A2": {"r²SCAN+rVV10": 3.04, "LDA": 3.009}, "largest_shear_stress_out_of_the_lower_hollow_MPa": {"r²SCAN+rVV10": 701.0, "rev-vdW-DF2": 713.0, "optB86b-vdW": 712.0, "LDA": 712.0}}, "lone_wall_between_opposite_domains": {"model": "These are worked out from each method's sliding curve and the layer's stiffness, by the continuum Frenkel–Kontorova model of two flat sheets that share the strain, and not from a cell with a wall in it. A shear wall runs along the slip, and a tensile one across it. The width is the slip over its steepest gradient.", "layer's_C11_and_C12_N_per_m": {"r²SCAN+rVV10": [78.9, 14.5], "rev-vdW-DF2": [72.4, 13.2], "optB86b-vdW": [73.1, 13.6], "LDA": [75.6, 14.1]}, "shear_wall's_energy_eV_per_nm": {"r²SCAN+rVV10": 1.119, "rev-vdW-DF2": 1.076, "optB86b-vdW": 1.076, "LDA": 1.072}, "shear_wall's_width_nm": {"r²SCAN+rVV10": 2.78, "rev-vdW-DF2": 2.64, "optB86b-vdW": 2.65, "LDA": 2.68}, "tensile_wall's_energy_eV_per_nm": {"r²SCAN+rVV10": 1.752, "rev-vdW-DF2": 1.684, "optB86b-vdW": 1.686, "LDA": 1.681}, "tensile_wall's_width_nm": {"r²SCAN+rVV10": 4.36, "rev-vdW-DF2": 4.14, "optB86b-vdW": 4.16, "LDA": 4.2}}, "r²SCAN+rVV10_along_the_long_diagonal": {"shift_from_the_eclipsed_stacking_A": [0.0, 1.082, 2.164, 2.705, 3.246], "energy_meV_per_cell": [214.42, 121.95, 0.0, 20.55, 36.99], "spacing_A": [3.289, 3.074, 2.815, 2.854, 2.89], "potential's_step_mV": [0.0, 25.2, 83.4, 60.0, 0.0]}, "r²SCAN+rVV10_structure_in_the_first_hollow": {"cell_A": [[3.2462, -1.8742, 0.0], [3.2462, 1.8742, 0.0], [0.0, 0.0, 24.0]], "fractional_positions": {"Se": "0.0000 0.0000 0.3134; 0.6667 0.6667 0.4413; 0.0000 0.0000 0.5586; 0.3333 0.3333 0.6866", "Hf": "0.3333 0.3333 0.3772; 0.6667 0.6667 0.6228"}}, "run_times": ["r²SCAN+rVV10 relaxation in VASP, 7 runs (3 to 6 atoms): 72 to 415 s each on 8 vCPUs (AMD EPYC, Intel Xeon).", "r²SCAN+rVV10 relaxation in VASP, 4 runs (6 atoms): 528 to 1,030 s each on 16 vCPUs (AMD EPYC, Intel Xeon).", "r²SCAN+rVV10 single point and bands in VASP (6 atoms): 105 s on 16 vCPUs (AMD EPYC).", "r²SCAN+rVV10 single points in VASP (6 atoms): 527 s on 8 vCPUs (AMD EPYC).", "rev-vdW-DF2 relaxation in VASP, 9 runs (3 to 6 atoms): 47 to 965 s each on 8 vCPUs (AMD EPYC, Intel Xeon).", "rev-vdW-DF2 single point and bands in VASP (6 atoms): 90 s on 8 vCPUs (AMD EPYC).", "rev-vdW-DF2 single point and bands with spin–orbit coupling in VASP (6 atoms): 348 s on 16 vCPUs (AMD EPYC).", "rev-vdW-DF2 single points in VASP (6 atoms): 299 s on 8 vCPUs (AMD EPYC).", "optB86b-vdW relaxation in VASP, 9 runs (3 to 6 atoms): 33 to 1,062 s each on 8 vCPUs (AMD EPYC, Intel Xeon).", "optB86b-vdW single point and bands in VASP (6 atoms): 99 s on 8 vCPUs (AMD EPYC).", "optB86b-vdW single points in VASP (6 atoms): 304 s on 8 vCPUs (Intel Xeon).", "LDA relaxation in VASP, 9 runs (3 to 6 atoms): 30 to 441 s each on 8 vCPUs (AMD EPYC, Intel Xeon).", "LDA single point and bands in VASP (6 atoms): 106 s on 8 vCPUs (AMD EPYC).", "LDA single points in VASP (6 atoms): 203 s on 8 vCPUs (AMD EPYC).", "HSE06-D3(BJ) single point in VASP, 3 runs (6 atoms): 727 to 1,174 s each on 32 vCPUs (AMD EPYC).", "r²SCAN+rVV10 single points with spin in VASP (6 atoms): 583 s on 8 vCPUs (AMD EPYC).", "r²SCAN+rVV10 single points of the layers, together and alone, in VASP (6 atoms): 156 s on 8 vCPUs (AMD EPYC)."]}